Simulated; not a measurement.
{"material": "amorphous Si₇₅Ba₂₅ oxide", "family": "silicate glasses and oxynitrides", "design": {"base": "Si", "second": "Ba", "second_percent": 25, "third": null, "third_percent": 0, "fourth": null, "fourth_percent": 0, "nitrogen": 0}, "nominal_atomic_percent": {"Ba": 9.09, "O": 63.64, "Si": 27.27}, "method": "One cell of this glass, which learned potentials quenched from the melt and DFT then relaxed. One cell's values scatter about the glass's. Springs kept the hot anions from pairing. So fast a quench leaves more disorder than a real glass has, and the composition may really crystallise or unmix. VASP then calculated the cells in r²SCAN+rVV10 at one k-point, without spin. A cell counts as relaxed if no force is over 0.15 eV/Å. A learned potential proposes how the ions follow a strain or a field, and directions in which it slides are pinned. That can leave one cell's modulus a fifth too high. The moduli are Voigt's averages, an upper bound. Neighbours are counted within 1.32 times the cation's usual distance to its three nearest anions, and their means are over the cations. The mean bond length averages each kind of bond's median. The formation energy is from the elements' crystals and molecules, whose runs had their own cutoff and k-meshes, with no correction. The electrons' responses are plain r²SCAN's. The spectrum is of independent electrons on a finer mesh, with the empty bands raised by HSE06's shift. Tauc's line is fitted where α is 30,000 to 200,000 per cm, and no gap is given where it ends well below the cells' lowest transitions. The index is at 633 nm, from ε∞ in a finite field, with that spectrum's dispersion.", "check_against_measurements": {"summary": "Against measurements on dense films and bulk glasses of oxides and oxynitrides, this method's mean error, and its root-mean-square error in a change, were: density 1% low and 5% (45 cases); Young's modulus 18% low and 21% (29 cases); index 1% high and 3% (34 cases); dielectric constant κ 3% low and 37% (76 cases); Tauc gap 13% low and 23% (31 cases, and 1 with no value). Over amorphous materials of all sorts, they were 1% high and 2% for 50 bond lengths, and 1% high and 13% for 53 coordination numbers. No formation energy or thermal conductivity was compared.", "properties": {"density": {"bar": "met", "least_change_taken_as_resolved": "12%"}, "Young's modulus": {"bar": "missed, with an error in a change of 21% (23% among films), against a bar of 11% and 64% for predicting no change", "least_change_taken_as_resolved": "26%"}, "refractive index": {"bar": "missed, with an error in a change of 4.1% among films, against a bar of 3.5% and 19% for predicting no change", "least_change_taken_as_resolved": "7%"}, "dielectric constant κ": {"bar": "missed, with an error in a change of 37% (45% among films), against a bar of 15% and 90% for predicting no change", "least_change_taken_as_resolved": "57%"}, "Tauc gap": {"bar": "missed, with an error in a change of 23%, against a bar of 9% and 39% for predicting no change", "least_change_taken_as_resolved": "26%"}, "mean bond length": {"bar": "missed, with an error in a change of 2.7% among films, against a bar of 2% and 22% for predicting no change", "least_change_taken_as_resolved": "4%"}, "mean coordination number": {"bar": "missed, with an error in a change of 13% (15% among films), against a bar of 10% and 69% for predicting no change", "least_change_taken_as_resolved": "17%"}}}, "atoms_in_the_cell": {"Ba": 9, "O": 63, "Si": 27}, "density_g_per_cm3": 3.311, "youngs_modulus_gpa": 61.983, "mean_coordination": 4.889, "mean_bond_length_angstrom": 2.095, "formation_energy_ev_per_atom": -3.093, "static_dielectric_constant": 6.929, "refractive_index": 1.587, "tauc_gap_ev": 6.365, "bulk_modulus_gpa": 44.164, "shear_modulus_gpa": 24.478, "electronic_dielectric_constant": 2.481, "hse06_gap_between_levels_at_gamma_ev": 5.081, "failures": [], "structure_from_the_learned_potential": {"cubic_cell_side_angstrom": 11.502, "positions_angstrom": {"Ba": [[7.562, 3.23, 4.958], [0.892, 4.459, 3.449], [8.275, 9.572, 10.672], [8.393, 5.232, 9.448], [0.41, 9.302, 8.391], [3.067, 7.557, 0.328], [4.422, 9.378, 8.661], [9.967, 1.708, 1.817], [5.593, 3.194, 0.995]], "O": [[10.571, 8.152, 6.027], [0.959, 2.963, 10.835], [6.32, 4.49, 8.372], [1.944, 9.712, 10.467], [11.19, 4.611, 9.227], [4.794, 2.261, 8.245], [11.204, 10.51, 5.624], [11.36, 5.201, 0.289], [4.272, 11.3, 5.923], [4.713, 1.987, 4.463], [3.408, 7.174, 9.224], [11.119, 1.343, 7.688], [7.603, 5.969, 3.397], [1.395, 0.641, 0.14], [3.521, 10.667, 0.807], [8.356, 3.36, 11.32], [1.993, 5.351, 10.275], [9.717, 7.172, 10.914], [11.128, 11.414, 3.251], [3.616, 4.624, 8.263], [5.838, 0.349, 1.018], [5.421, 6.599, 2.202], [3.723, 9.048, 4.904], [8.133, 7.141, 6.362], [2.674, 3.788, 4.901], [9.879, 6.073, 4.618], [4.214, 6.554, 4.601], [6.586, 1.969, 10.14], [3.335, 2.521, 0.562], [7.266, 9.737, 6.598], [2.402, 9.865, 7.033], [7.174, 8.083, 8.675], [9.049, 1.928, 9.174], [10.304, 5.885, 7.229], [0.957, 2.582, 1.895], [0.335, 1.641, 5.2], [6.653, 0.726, 5.744], [0.104, 8.641, 3.61], [9.782, 6.371, 1.997], [9.617, 2.922, 6.102], [5.629, 11.23, 3.562], [10.05, 10.843, 9.141], [7.153, 1.807, 2.742], [6.175, 8.18, 4.13], [4.9, 4.332, 3.531], [2.941, 5.822, 2.296], [8.764, 0.344, 7.119], [0.453, 3.757, 6.794], [6.358, 0.054, 8.281], [9.992, 9.406, 1.632], [7.679, 8.267, 2.077], [4.602, 0.305, 10.143], [5.066, 3.867, 6.162], [1.241, 9.901, 1.515], [1.997, 11.117, 4.621], [5.529, 7.849, 6.575], [9.41, 3.987, 3.141], [8.533, 0.629, 11.409], [5.572, 9.554, 11.097], [7.929, 10.826, 2.353], [1.405, 6.026, 7.823], [0.305, 7.617, 1.13], [9.141, 9.269, 4.155]], "Si": [[4.991, 3.866, 7.814], [6.653, 0.336, 2.43], [7.285, 11.317, 6.943], [0.042, 8.99, 2.015], [4.187, 3.491, 4.828], [5.254, 0.548, 4.903], [0.126, 5.027, 7.707], [9.68, 6.798, 6.037], [0.638, 4.481, 10.562], [9.18, 5.533, 3.222], [0.432, 0.13, 4.588], [11.061, 2.4, 6.434], [2.707, 5.813, 8.844], [10.593, 6.615, 0.604], [4.917, 10.935, 0.037], [7.084, 8.179, 7.106], [1.784, 2.199, 0.579], [5.568, 1.203, 9.175], [4.257, 5.804, 3.153], [10.649, 9.24, 4.797], [4.87, 7.945, 5.082], [8.687, 9.454, 2.615], [9.78, 0.708, 8.369], [6.734, 7.261, 2.929], [8.201, 1.943, 10.584], [1.977, 10.662, 0.257], [2.978, 10.325, 5.637]]}}, "structure_relaxed_by_dft": {"cubic_cell_side_angstrom": 11.461, "positions_angstrom": {"Ba": [[7.521, 3.243, 4.964], [0.845, 4.445, 3.44], [8.253, 9.557, 10.63], [8.388, 5.265, 9.38], [0.387, 9.184, 8.398], [3.118, 7.562, 0.373], [4.384, 9.371, 8.622], [9.931, 1.706, 1.809], [5.625, 3.195, 0.981]], "O": [[10.52, 8.134, 6.017], [0.98, 2.958, 10.804], [6.305, 4.462, 8.348], [1.961, 9.658, 10.426], [11.168, 4.598, 9.194], [4.777, 2.237, 8.193], [11.14, 10.507, 5.61], [11.308, 5.172, 0.305], [4.264, 11.187, 5.927], [4.64, 1.938, 4.48], [3.447, 7.152, 9.221], [11.113, 1.357, 7.643], [7.556, 5.96, 3.401], [1.39, 0.635, 0.111], [3.51, 10.64, 0.824], [8.334, 3.39, 11.267], [1.991, 5.356, 10.261], [9.745, 7.182, 10.83], [11.08, 11.346, 3.225], [3.6, 4.594, 8.256], [5.82, 0.367, 1.018], [5.383, 6.553, 2.175], [3.65, 8.977, 4.862], [8.089, 7.091, 6.323], [2.644, 3.785, 4.875], [9.856, 6.06, 4.577], [4.208, 6.493, 4.587], [6.571, 1.978, 10.099], [3.353, 2.488, 0.57], [7.254, 9.686, 6.575], [2.341, 9.785, 7.005], [7.168, 8.023, 8.654], [9.04, 1.938, 9.124], [10.281, 5.869, 7.196], [0.962, 2.546, 1.904], [0.293, 1.675, 5.132], [6.625, 0.714, 5.733], [0.113, 8.613, 3.619], [9.705, 6.365, 1.959], [9.588, 2.981, 6.119], [5.601, 11.165, 3.553], [10.049, 10.809, 9.115], [7.115, 1.812, 2.767], [6.115, 8.175, 4.094], [4.884, 4.276, 3.509], [2.9, 5.771, 2.293], [8.759, 0.341, 7.086], [0.495, 3.765, 6.761], [6.363, 0.043, 8.269], [9.956, 9.361, 1.621], [7.627, 8.241, 2.043], [4.585, 0.307, 10.11], [5.041, 3.855, 6.133], [1.24, 9.873, 1.509], [1.983, 11.103, 4.616], [5.493, 7.822, 6.552], [9.35, 3.968, 3.114], [8.509, 0.654, 11.364], [5.551, 9.514, 11.071], [7.907, 10.801, 2.333], [1.416, 6.04, 7.809], [0.323, 7.581, 1.153], [9.092, 9.222, 4.136]], "Si": [[4.972, 3.845, 7.782], [6.625, 0.34, 2.436], [7.28, 11.266, 6.921], [0.048, 8.964, 2.023], [4.151, 3.458, 4.81], [5.222, 0.512, 4.902], [0.147, 5.024, 7.679], [9.643, 6.771, 6.003], [0.644, 4.472, 10.54], [9.127, 5.518, 3.191], [0.417, 0.149, 4.563], [11.034, 2.427, 6.405], [2.717, 5.807, 8.833], [10.567, 6.605, 0.596], [4.901, 10.903, 0.047], [7.051, 8.13, 7.083], [1.795, 2.179, 0.583], [5.554, 1.199, 9.142], [4.227, 5.745, 3.138], [10.598, 9.225, 4.789], [4.826, 7.904, 5.059], [8.644, 9.417, 2.594], [9.783, 0.712, 8.33], [6.684, 7.242, 2.908], [8.189, 1.97, 10.528], [1.974, 10.624, 0.25], [2.934, 10.257, 5.616]]}}, "run_times": ["melt and quench on the learned potential PET-MAD-S 1.6 (with VASP's single points, to correct its pressure), 6 runs (99 atoms): 4,988 to 10,899 s each on 4 vCPUs (AMD EPYC, Intel Xeon).", "r²SCAN+rVV10 relaxation in VASP, 6 runs (99 atoms): 509 to 932 s each on 16 vCPUs (AMD EPYC, Intel Xeon).", "r²SCAN response to a field in VASP, 4 runs (99 atoms): 1,117 to 1,963 s each on 16 vCPUs (AMD EPYC, Intel Xeon).", "r²SCAN response to a field in VASP (again, by damped steps, as the Born charges had missed their sum rule), 2 runs (99 atoms): 1,902 to 3,564 s each on 16 vCPUs (AMD EPYC).", "r²SCAN+rVV10 force constants in VASP, 4 runs (99 atoms): 403 to 579 s each on 16 vCPUs (AMD EPYC, Intel Xeon).", "r²SCAN+rVV10 elastic constants in VASP, 6 runs (99 atoms): 728 to 1,362 s each on 16 vCPUs (AMD EPYC, Intel Xeon).", "HSE06 levels in VASP, 4 runs (99 atoms): 156 to 357 s each on 16 vCPUs (AMD EPYC, Intel Xeon).", "r²SCAN optical spectrum in VASP, 4 runs (99 atoms): 549 to 1,049 s each on 16 vCPUs (AMD EPYC, Intel Xeon)."]}